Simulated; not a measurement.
{"formula": "Sr4CaAg2", "space_group": "P2_1/m", "property": "electric field gradients and quadrupole couplings", "method": {"name": "r²SCAN", "program": "dft", "known_error": "In our tests on 74 crystals, 83 quadrupole couplings of various elements lay typically 10% from the measured ones, and within 25% four times in five, though small ones can be far off."}, "notes": ["The gradients are for atoms at rest. Vzz is the tensor's principal value of largest size. A coupling is the size of eQVzz/h, for the isotope's tabulated quadrupole moment Q (Stone, IAEA, INDC(NDS)-0833, 2021). A site's number counts its element's sites in the structure's order."], "caution": "Some of these results are doubtful; see the notes after them.", "values": {"sites": {"Sr1": {"Vzz_1e21_V_per_m2": -2.8, "asymmetry": 0.17, "isotope": "87Sr", "quadrupole_coupling_size_MHz": 20.7, "highest_NQR_line_MHz": 3.44}, "Sr2": {"Vzz_1e21_V_per_m2": 2.21, "asymmetry": 0.81, "isotope": "87Sr", "quadrupole_coupling_size_MHz": 16.3, "highest_NQR_line_MHz": 2.57}, "Sr3": {"Vzz_1e21_V_per_m2": 2.82, "asymmetry": 0.86, "isotope": "87Sr", "quadrupole_coupling_size_MHz": 20.8, "highest_NQR_line_MHz": 3.24}, "Ca": {"Vzz_1e21_V_per_m2": -0.81, "asymmetry": 0.6, "Vzz_axis": "towards a neighbouring Ag", "isotope": "43Ca", "quadrupole_coupling_size_MHz": 0.802, "highest_NQR_line_MHz": 0.165}, "Ag1": {"Vzz_1e21_V_per_m2": 4.42, "asymmetry": 0.52}, "Ag2": {"Vzz_1e21_V_per_m2": -2.84, "asymmetry": 0.75}}}, "structure": {"cell": {"a": 8.714, "b": 7.31, "c": 10.09, "beta": 120.65}, "sites": [["Sr", "2e", 0.1358, 0.25, 0.5201], ["Sr", "2e", 0.6521, 0.25, 0.6507], ["Sr", "4f", 0.1643, 0.4996, 0.9218], ["Ca", "2e", 0.5735, 0.25, 0.2389], ["Ag", "2e", 0.2159, 0.25, 0.2289], ["Ag", "2e", 0.4673, 0.25, 0.8792]], "relaxed_in": "r²SCAN", "starting_structure": "a calculated one from the Alexandria database"}, "ground_state": {"method": "r²SCAN", "program": "dft", "energy_above_hull_meV_per_atom": 66, "magnetic_order": "none"}, "notes_on_the_results": {"notes": ["At Sr1, Sr2, Sr3, Ag1 and Ag2, a coarser mesh of k-points may change the gradient by up to a quarter, or by 0.04 × 10²¹ V/m² where it is small.", "Where the asymmetry is near 1, Vzz's sign and axis say little.", "The remaining notes are on the crystal's structure and ground state.", "The crystal's relaxation moved far from the starting structure."]}, "run_times": {"this_property": ["r²SCAN single point with electric field gradients, 2 runs (14 atoms): 13 s (180 k-points) and 39 s (350 k-points) on 16 vCPUs (Intel Xeon)."]}}